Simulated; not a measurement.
{"formula": "CsRbMgPb", "space_group": "Ama2", "property": "refractive index and optical absorption", "method": {"name": "r²SCAN by independent particles, moved to HSE06's gap, without excitons, local fields, phonons or spin–orbit coupling", "program": "dft", "known_error": "In our tests on 54 crystals with direct gaps over 1.2 eV, it missed the refractive index measured below the gap by 3% on average, while Abbe numbers were about a quarter too high, and absorption near the edge was often only half the measured."}, "notes": ["If p, d or f levels of Pb form a band edge, spin–orbit coupling mixes them, which can brighten a weak or forbidden transition, though not one that parity forbids, and can shrink the spread between polarisations.", "The remaining notes are on the crystal's structure and ground state.", "The ground state's two gaps alone don't show whether spin–orbit coupling has inverted the bands.", "Without spin–orbit coupling, the gap in r²SCAN of a compound of Pb, Bi or Po can be far wider than the real one, as it is in PbTe and Bi₂Te₃.", "With spin–orbit coupling a gap in r²SCAN is usually too narrow, unless the bands are inverted, so it needn't be nearer the real one than the gap without."], "caution": "Some of these results are doubtful; see the notes after them.", "structure": {"cell": {"a": 6.882, "b": 9.116, "c": 11.94}, "sites": [["Cs", "4b", 0.25, 0.1367, 0], ["Rb", "4b", 0.25, 0.1376, 0.3381], ["Mg", "4a", 0, 0, 0.6707], ["Pb", "4b", 0.25, 0.2471, 0.6649]], "relaxed_in": "r²SCAN", "starting_structure": "a calculated one from the Open Quantum Materials Database"}, "values": {"refractive_index_at_long_wavelengths": 3.46, "electronic_permittivity": 11.9, "refractive_index_at_589_nm": 2.44, "refractive_index_at_589_nm_by_polarisation": {"along a": 2.91, "along b": 2.45, "along c": 2.0}, "birefringence_at_long_wavelengths": 0.677, "birefringence_at_589_nm": 0.915, "abbe_number": null, "onset_of_direct_absorption_at_1_per_μm_eV": 0.69, "onset_above_band_gap_eV": 0.48, "onset_of_direct_absorption_at_10_per_μm_eV": 1.33, "direct_absorption_at_589_nm_per_μm": 68, "efficiency_of_an_ideal_solar_cell_0.5_μm_thick_by_direct_absorption_percent": 1.5}, "ground_state": {"method": "r²SCAN", "program": "dft", "energy_above_hull_meV_per_atom": 4, "magnetic_order": "none"}, "notes_on_the_results": {"notes": ["Every transition is moved up by 0.02 eV, which makes the least direct gap 0.36 eV, as in HSE06. The band gap in HSE06 is 0.22 eV, and without phonons nothing is absorbed between the two.", "The transition across r²SCAN's least direct gap, at Γ, is forbidden or nearly so: its Kane energy 2|p|²/m is under 0.01 eV. The first transition at that point whose mean Kane energy is 1 eV or more lies 0.21 eV higher.", "Direct absorption that is under 1 per μm, but can still matter in a thick piece, begins at the least direct gap of 0.36 eV.", "Some polarisation reaches 1 per μm at 0.61 eV, and at 0.82 eV all of them do, a spread of 0.21 eV. By axis, it is first reached at 0.61 eV along a, 0.82 eV along b and 0.68 eV along c.", "Up to 7 eV, the mean ε₂, smoothed by 0.1 eV, has peaks of 22 at 1.7 eV and 6.3 at 3.4 eV.", "Light of 589 nm lies above the direct gap, so the index there is the real part of a complex one, which we haven't tested and which can change fast with the wavelength. The mean index doesn't rise from 656 nm to 486, where it is 3.46 and 1.55, so it has no Abbe number.", "Sunlight (AM1.5G) offers 69.0 mA/cm² above the band gap of 0.22 eV, of which a film 500 nm thick on a mirror, with no reflection at its front, absorbs 60.3 by direct transitions. With only the radiative loss of a perfect absorber with that gap, a film's efficiency would be 1.5%.", "Spin–orbit coupling, which is left out, narrows the band gap by 0.11 eV, but hardly changes the least direct one. A solar cell's efficiency could be far from this one.", "Spin–orbit coupling may invert these bands, which would make this spectrum's edge false.", "The onsets share the error of HSE06's gap. In our tests on 27 semiconductors to which it gave under 1 eV, HSE06 missed the measured gap by 0.2 eV on average."]}, "run_times": {"this_property": ["HSE06 single point with band energies, 3 runs (8 atoms, 36 k-points, bands at 4 k-points): 15 to 35 s each on 16 vCPUs, summing to 84 s.", "r²SCAN single point with independent-particle optics (8 atoms, 105 k-points, 104 bands, k·p interpolation between the k-points): 64 s on 4 vCPUs (Intel Xeon).", "r²SCAN single point with independent-particle optics (8 atoms, 105 k-points, 1 k-point for the optics, 13 empty bands): 75 s on 4 vCPUs (Intel Xeon).", "Together these used 32 vCPU-minutes."]}}